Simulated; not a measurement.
{"formula": "Ba2MgAu4In3", "space_group": "P-4m2", "property": "Mössbauer parameters", "of": {"nucleus": "197Au"}, "method": {"name": "r²SCAN", "program": "dft", "known_error": "Those of linear gold(I) were 11 to 38% too small, and those of square-planar gold(III) up to 1.9 mm/s off, most of all where the measured one is near zero."}, "notes": ["Spin–orbit coupling is left out, which can move the gradients at and beside Au and In. In our tests it moved some heavy elements' by next to nothing, and Bi's in Bi₂Se₃ by over half.", "The line was fitted to shifts from −1.47 to +2.45 mm/s, so one outside that range may be further off."], "structure": {"cell": {"a": 4.929, "c": 10.785}, "sites": [["Ba", "2g", 0, 0.5, 0.2587], ["Mg", "1a", 0, 0, 0], ["Au", "1c", 0.5, 0.5, 0.5], ["Au", "1d", 0, 0, 0.5], ["Au", "2g", 0, 0.5, 0.8785], ["In", "1b", 0.5, 0.5, 0], ["In", "2g", 0, 0.5, 0.6228]], "relaxed_in": "r²SCAN", "starting_structure": "a calculated one from the Alexandria database"}, "values": {"sites": {"Au1": {"isomer_shift_mm_per_s": null, "quadrupole_splitting_mm_per_s": 1.21, "Vzz_1e21_V_per_m2": 11.4, "asymmetry": 0, "Vzz_axis": "along c"}, "Au2": {"isomer_shift_mm_per_s": null, "quadrupole_splitting_mm_per_s": 0.82, "Vzz_1e21_V_per_m2": 7.77, "asymmetry": 0, "Vzz_axis": "along c"}, "Au3": {"isomer_shift_mm_per_s": null, "quadrupole_splitting_mm_per_s": 1.71, "Vzz_1e21_V_per_m2": 15.2, "asymmetry": 0.63, "Vzz_axis": "at right angles to c"}}}, "ground_state": {"method": "r²SCAN", "program": "dft", "energy_above_hull_meV_per_atom": 31, "magnetic_order": "none"}, "notes_on_the_results": {"notes": ["The parameters are for atoms at rest. Velocities are for the γ ray of 77.3 keV. The splitting has the sign of eQVzz, for the ground level's tabulated quadrupole moment Q of +547 mb (Stone, IAEA, INDC(NDS)-0833, 2021). A site's number counts its element's sites in the structure's order.", "At Au1 the isomer shift comes out as +4.39 mm/s.", "At Au2 the isomer shift comes out as +4.22 mm/s.", "At Au3 the isomer shift comes out as +4.67 mm/s.", "By Löwdin's projections in the DFT code, Au1's d orbitals hold 9.68 electrons, and dxy + dx²−y² − (dxz + dyz)/2 − dz² is −0.01, with z along the axis of Vzz; Au2's d orbitals hold 9.68 electrons, and dxy + dx²−y² − (dxz + dyz)/2 − dz² is 0.00, with z along the axis of Vzz; Au3's d orbitals hold 9.70 electrons, and dxy + dx²−y² − (dxz + dyz)/2 − dz² is −0.04, with z along the axis of Vzz. These counts move charge from anions to cations, so they compare only between sites with like neighbours, and to about 0.03 electron. A positive imbalance makes Vzz more positive, but uneven p orbitals, which aren't counted, often outweigh it.", "The isomer shift is against a source in Pt, from the density at the nucleus by a straight line that is fitted to the measured shifts of 12 sites. It misses those by nearly a fifth of their range, so the shift isn't given as a value."]}, "run_times": {"this_property": ["r²SCAN single point with electric field gradients (10 atoms, 1,440 k-points): 2.2 min on 4 vCPUs (Intel Xeon).", "r²SCAN single point with electric field gradients on a coarser k-mesh as a check (10 atoms, 726 k-points): 90 s on 4 vCPUs (Intel Xeon).", "r²SCAN single point (10 atoms, 384 k-points): 54 s on 4 vCPUs (AMD EPYC).", "Together these used 18 vCPU-minutes."]}}